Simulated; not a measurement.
{"formula": "Sc8C2O", "space_group": "C2/m", "property": "magnetic moments under pressure", "method": {"name": "r²SCAN, from cells of slightly less and more volume with the shape and atoms relaxed, at 0 K", "program": "dft", "known_error": "In our tests of r²SCAN on three strongly magnetic metals, the net moment's fall with pressure was within 12% of the measured one in two of them, but three times too small in YFe₂, and in 29 crystals whose d ln m/d ln V was 1 or more, another meta-GGA found no magnetic order in half, and typically differed by a factor of two in the rest."}, "caution": "The crystal's structure or ground state is in some doubt; see the notes after the results.", "values": {"log_moment_slope_with_log_volume": 0.81, "hydrostatic_bulk_modulus_GPa": 87.3}, "structure": {"cell": {"a": 11.241, "b": 6.651, "c": 5.616, "beta": 107.5}, "sites": [["Sc", "4i", 0.1256, 0, 0.7605], ["Sc", "4i", 0.3722, 0, 0.2651], ["Sc", "8j", 0.132, 0.2411, 0.2657], ["C", "4i", 0.2505, 0, 0.5098], ["O", "2a", 0, 0, 0]], "relaxed_in": "r²SCAN", "starting_structure": "a calculated one from the Alexandria database"}, "ground_state": {"method": "r²SCAN", "program": "dft", "energy_above_hull_meV_per_atom": 91, "magnetic_order": "antiferromagnetic", "kind_of_order_is_decided_in_this_method": false}, "notes_on_the_results": {"notes": ["With 2% less and more volume (steps of 0.02 in ln V), and the shape and atoms relaxed, in the same magnetic order, the pressure changes by +1.82 and −1.67 GPa, which is a bulk modulus of 87.3 GPa. Each 1% of volume changes a by 0.31%, b by 0.33% and c by 0.30%, and the angles too.", "The integral of the spin density's size, which is 0.39 μB per atom, changes by −1.68% when squeezed and by +1.55% when stretched, so d ln m/d ln V is 0.81.", "The remaining notes are on the crystal's structure and ground state.", "The magnetic order is undecided, since the lowest states are too close to rank with confidence. DFT often gives a metal weak moments that the real one lacks, so this one's may not be real."]}, "run_times": {"this_property": ["r²SCAN relaxation in a fixed cell, 9 runs (22 atoms, 240 k-points, spin-polarised): from 93 s (2 steps) to 4.6 min (4 steps) on 16 vCPUs (Intel Xeon), summing to 27 min."]}}